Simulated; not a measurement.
{"formula": "Y6ZnAl", "space_group": "I4/mmm", "property": "Bader charges", "method": {"name": "r²SCAN, with Bader's analysis of the density", "program": "our DFT code", "known_error": "In our tests on over 100 crystals, our DFT code's and VASP's mean charges of an element differed by 0.01 e in the median, and by about 0.3 e at most, in perchlorates, where our DFT code's match a calculation with all the electrons."}, "notes": ["Sites are numbered by element in the order of the structure's list, and are given only where an element's atoms differ by 0.05 e or more.", "A Bader charge is not an oxidation state: in a salt it's usually smaller, and in an alloy it also counts how the atoms share the space.", "Our own script averages the atoms' charges, and gives any maximum of the density on a bond between two like atoms of a non-metal or metalloid to those atoms.", "The remaining notes are on the crystal's structure and ground state.", "r²SCAN can give a metal moments that are too large, or that the real one lacks, and can choose the wrong order."], "caution": "Some of these results are doubtful; see the notes after them.", "structure": {"cell": {"a": 5.118, "c": 17.461}, "sites": [["Y", "4e", 0, 0, 0.2538], ["Y", "8g", 0, 0.5, 0.1022], ["Zn", "2a", 0, 0, 0], ["Al", "2b", 0, 0, 0.5]], "relaxed_in": "r²SCAN", "starting_structure": "a calculated one from the Alexandria database"}, "values": {"mean_charges_e": null}, "ground_state": {"method": "r²SCAN", "program": "our DFT code", "energy_above_hull_meV_per_atom": 43, "magnetic_order": "antiferromagnetic"}, "notes_on_the_results": {"notes": ["A run for this analysis departs from the ground state's: a moment differs by 0.72 μB. So one of the two isn't converged, or they are in different states. For that reason its figures, which follow, don't count as the crystal's values.", "Bader charges, in e, as each element's mean: Y +0.63, Zn −1.50 and Al −2.04.", "The density has maxima away from the nuclei, whose 0.27 electrons per formula unit belong to no atom.", "Where an element's atoms differ, their charges by site are: Y1 +0.10 and Y2 +0.90.", "The atoms' regions have mean volumes, in Å³, of: Y 26.8, Zn 29.7 and Al 35.7.", "The remaining notes are on the crystal's structure and ground state.", "In its magnetic order, a distortion strains the crystal by up to 0.3%, which is averaged out in the structure that is given."]}, "run_times": {"this_property": ["Our DFT code, r²SCAN single point with Bader charges, 2 runs (16 atoms, 288 k-points, spin-polarised): 4.1 to 7.7 min each on 16 vCPUs (Intel Xeon)."]}}